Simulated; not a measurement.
{"formula": "Ca3Ag(CO3)4", "space_group": "C2", "property": "relaxed structure and formation energy", "method": {"name": "r²SCAN", "program": "dft", "known_error": "On oxides and halides in our tests, it missed measured formation enthalpies by 0.07 eV per atom and volumes by 1% on average. Its competing phases and elements may have used any of our builds. Put on one zero, their energies agreed within 0.13 meV per atom in nine of ten, but about one magnetic run in fifty ended in another state."}, "notes": ["A learned potential took the relaxation's first steps, and DFT finished it. No distortion of lower symmetry was looked for, except any that an order of spins or orbitals brings, so the crystal may be unstable against one.", "The hull is built from a list of measured and predicted phases of these elements, in the same method. Most of those were relaxed by a learned potential and then loosely by DFT, which in a few left the potential's cell as it was.", "In our tests the cohesive energies of 22 transition metals missed by 0.4 eV per atom on average, and a compound carries its elements' errors in proportion.", "A label such as Ca1 counts that element's sites, in the structure's order.", "Our list of phases has no other structure of this formula, so none was compared.", "Without a U, r²SCAN can turn an insulating oxide or halide with moments into a metal.", "r²SCAN can give a metal moments that are too large, or that the real one lacks, and can choose the wrong order."], "caution": "Some of these results are doubtful; see the notes after them.", "structure": {"cell": {"a": 8.142, "b": 10.087, "c": 6.53, "beta": 109.71}, "sites": [["Ag", "2a", 0, 0, 0], ["Ca", "2a", 0, 0.4932, 0], ["Ca", "4c", 0.2382, 0.7807, 0.5257], ["C", "2b", 0, 0.0414, 0.5], ["C", "2b", 0, 0.5172, 0.5], ["C", "4c", 0.2407, 0.7509, 0.0216], ["O", "2b", 0, 0.6442, 0.5], ["O", "2b", 0, 0.9147, 0.5], ["O", "4c", 0.0593, 0.4534, 0.3699], ["O", "4c", 0.0704, 0.1049, 0.3809], ["O", "4c", 0.173, 0.8104, 0.1495], ["O", "4c", 0.1988, 0.3177, 0.1016], ["O", "4c", 0.2436, 0.6237, 0.0216]], "relaxed_in": "r²SCAN", "before_relaxation": {"source": "a calculated one from the Alexandria database", "space_group": "R32", "cell": {"a": 10.25, "c": 8.693}, "sites": [["Ag", "3a", 0, 0, 0], ["Ca", "9d", 0.5272, 0, 0], ["C", "3b", 0, 0, 0.5], ["C", "9e", 0.4745, 0, 0.5], ["O", "9e", 0.6001, 0, 0.5], ["O", "9e", 0.8734, 0, 0.5], ["O", "18f", 0.014, 0.2075, 0.8305]]}}, "values": {"formation_energy_eV_per_atom": -2.012, "energy_above_hull_meV_per_atom": 43, "cohesive_energy_eV_per_atom": 5.7, "band_gap_eV": 0.0, "states_at_fermi_level_per_eV_per_atom": 0.15, "unenhanced_sommerfeld_coefficient_mJ_per_K2_per_mol_of_atoms": 0.35, "density_g_per_cm3": 3.08, "volume_Å3_per_atom": 12.62, "magnetic_order": "ferromagnetic", "kind_of_order_is_decided_in_this_method": true, "net_moment_μB_per_formula_unit": 1.0, "dimensions_of_bonding": 3, "is_polar": true, "nearest_neighbours_Å": {"C–O": 1.27, "Ca–O": 2.3, "Ag–O": 2.38}, "neighbours": {"Ag": "6 O (2 at 2.38, 2 at 2.48 and 2 at 2.58 Å) [distorted AgO₆ trigonal prism]", "Ca1 and Ca2": "6 O at 2.30 to 2.35 Å [CaO₆ octahedron, angles 72 to 112°]", "C1, C2 and C3": "3 O at 1.27 to 1.29 Å", "O1, O2, O3 and O6": "1 C at 1.27 to 1.28 Å and 2 Ca at 2.32 to 2.34 Å", "O4, O5 and O7": "1 C at 1.28 to 1.29 Å, 1 Ca at 2.30 to 2.35 Å and 1 Ag at 2.38 to 2.58 Å"}, "shortest_distances_of_other_pairs_Å": {"Ca–Ca": 3.78, "Ag–Ca": 3.99}, "lowest_mixture_of_other_formulas": [{"formula": "CaCO3", "space_group": "R-3c", "share_of_atoms": 0.75, "formation_energy_eV_per_atom": -2.433, "structure_is_from": "the Materials Project"}, {"formula": "Ag2CO3", "space_group": "P2_1/m", "share_of_atoms": 0.15, "formation_energy_eV_per_atom": -0.85, "structure_is_from": "the Materials Project"}, {"formula": "CO2", "space_group": "Pa-3", "share_of_atoms": 0.075, "formation_energy_eV_per_atom": -1.365, "structure_is_from": "the Materials Project"}, {"formula": "O2", "space_group": "C2/m", "share_of_atoms": 0.025, "formation_energy_eV_per_atom": -0.028, "structure_is_from": "the Materials Project"}], "energy_above_that_mixture_meV_per_atom": 43}, "notes_on_the_results": {"notes": ["The states at the Fermi level are averaged over about 0.1 eV. Its bands overlap so little that this average may be what gives it most of them, so they and the Sommerfeld coefficient are only rough.", "The crystal's relaxation began in space group R32 with 20 atoms in the primitive cell, and didn't keep that symmetry.", "Through its 6 O, Ag shares corners with 6 Ca and 6 C. Through its 6 O, each Ca shares edges with 2 Ca, and corners with 2 Ag and 6 C. Through their 3 O, C1 and C3 each share corners with 2 Ag and 4 Ca. Through its 3 O, C2 shares corners with 6 Ca.", "The formation energy is relative to fcc Ag, fcc Ca, graphite and O₂ molecules.", "The starting structure's symmetry leaves electrons in a partly filled degenerate level, so strains that split it were tried too, and led to this state.", "It has no gap, as the valence and conduction bands overlap, by at least 0.09 eV."]}, "run_times": {"relaxation_and_ground_state": ["The learned potential PET-MAD, first guess at the structure, which DFT may not use (20 atoms): 17 s on 4 vCPUs (Intel Xeon).", "r²SCAN single point, 5 runs (20 atoms): from 14 s (100 k-points, light settings) to 23 s (112 k-points, spin-polarised, light settings) on 4 vCPUs (AMD EPYC), summing to 95 s.", "r²SCAN single point, 19 runs (spin-polarised): from 11 s (20 atoms, 54 k-points, light settings) to 88 s (40 atoms, 192 k-points) on 16 vCPUs (AMD EPYC), summing to 8.2 min.", "r²SCAN relaxation, 3 runs (spin-polarised): from 23 s (20 atoms, 160 k-points, 5 steps) to 89 s (20 atoms, 160 k-points, 12 steps) on 16 vCPUs (AMD EPYC), summing to 3.1 min.", "r²SCAN single point with band energies, 3 runs (20 atoms, 384 k-points, spin-polarised): from 48 s (bands at 19 k-points) to 1.9 min (bands at 264 k-points) on 16 vCPUs (AMD EPYC), summing to 3.5 min.", "Together these used 4.1 vCPU-hours."]}}